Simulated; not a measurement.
{"property": "migration barrier, by several methods", "host": "SiC", "host_structure": "4H", "defect": "interstitial Al", "charge": 3, "unpaired_electrons": 0, "definition": "The highest point of the lowest path that was found on which the guest can travel without end in at least one direction, counted from the defect's lowest form (a form is a relaxed local minimum), at a fixed charge and spin. As for diffusion in equilibrium, the path needn't pass through that form, though a guest that starts there has to get out of it first. The guest may take a host atom's site while that atom stays beside it (within 3.3 Å for the lowest form, unless the path has a lower one, and about 4.7 Å on the way, or 0.3 Å more in the larger cell). It leaves out the energy to form the defect, and any trapping at others. That path is r²SCAN's, for travel within the (0 0 1) plane. A rough first look in r²SCAN tried the charges +3 and +1. This one was taken as the lowest of those over part of the gap. It needn't be the stable one at a given Fermi level.", "in_every_method": "The structures are r²SCAN's, in fixed supercells on the host's r²SCAN lattice, and the other methods' values are at those. A method shares the doubts of those that it builds on. There is no zero-point, thermal or spin–orbit term, and the two functionals have no added dispersion term. The values are for supercells with no spin polarisation, and a state with opposite moments on two parts of the defect can be lower. A charged cell has a uniform background, and no correction, which would nearly cancel in a barrier.", "check_against_measurements": "Only the two functionals were set against measurements of anything like this defect. The search can miss a lower form or path, which no later method would mend, and a measured barrier can include trapping or be along a harder direction.", "methods": [{"method": "r²SCAN", "program": "dft", "how": "Plane-wave PAW DFT, on the host's r²SCAN lattice, with the supercell fixed and all atoms free. Forms were relaxed from many starts and joined by climbing-image elastic bands, in r²SCAN at 420 eV, in 96 sites with one mean-value k-point. The search then went on from its low forms and hops in 400 sites with one mean-value k-point. In all it took 86 relaxations and 62 bands in r²SCAN. r²SCAN's barrier is from single points on the deciding structures, at 520 eV with 2×2×2 k-points. Those runs were made earlier, and aren't among the times below.", "known_error": "It missed 10 loosely measured barriers of interstitials, most in nitrides, by 0.43 eV on average (at worst 1.15 too low).", "barrier_eV": 2.42}, {"method": "HSE06", "program": "dft", "how": "r²SCAN's value, plus the change from r²SCAN to HSE06 in self-consistent single points, in 96 sites at 520 eV with one mean-value k-point.", "known_error": "With its own structures it did about as well as r²SCAN on those.", "barrier_eV": 2.42}, {"method": "RPA+ on r²SCAN's orbitals", "program": "dft", "how": "r²SCAN's value, plus the change from r²SCAN to exact exchange with random-phase correlation and a local short-range correction, evaluated once on r²SCAN's orbitals. That is for the whole cell of 96 sites at 500 eV, without the cores' correlation, at the one k-point (½, ½, 0).", "known_error": "It wasn't checked on this sort of defect, and was no nearer than r²SCAN to other guests' measured barriers. Another k-point moved its change by up to 0.24 eV in a test with a small gap, and by 0.03 or less in four others.", "barrier_eV": 2.5, "each_run_with_its_scf": ["9.5 minutes on 32 vCPUs, with 17 GiB", "11.1 minutes on 32 vCPUs, with 17 GiB"]}, {"method": "RPA+ on HSE06's orbitals", "program": "dft", "how": "HSE06's value, plus the change from HSE06 to exact exchange with random-phase correlation and a local short-range correction, evaluated once on HSE06's orbitals. That is for the whole cell of 96 sites at 500 eV, without the cores' correlation, at the one k-point (½, ½, 0).", "known_error": "It wasn't checked on this sort of defect, and was no nearer than r²SCAN to other guests' measured barriers. Other k-points moved its change by up to 0.05 eV in five hops in Si and Ge.", "barrier_eV": 2.49, "each_run_with_its_scf": ["13.2 minutes on 32 vCPUs, with 21 GiB", "8.3 minutes on 32 vCPUs, with 21 GiB"]}, {"method": "CCSD(T) embedded in RPA+", "program": "dft", "how": "The value in RPA+ on HSE06's orbitals, plus the change when coupled cluster with singles, doubles and perturbative triples replaces it for 56 electrons on and around 1 Al, 10 Si and 7 C, in the same cell and at the same k-point. It keeps about 8 to 11 virtual natural orbitals for each occupied one, with an MP2 correction for more. The rest of the crystal stays in RPA+.", "known_error": "It wasn't checked on this sort of defect, and was no nearer than r²SCAN to other guests' measured barriers. A larger region or more virtual orbitals moved it by up to 0.03 eV in five simple closed-shell hops.", "barrier_eV": 2.47, "each_run_with_its_scf_and_rpa": ["31.6 minutes on 32 vCPUs, with 37 GiB", "30.6 minutes on 32 vCPUs, with 37 GiB"]}], "warnings_in_those_runs": {"correlation_precision": "With these settings, the correlated method runs partly below double precision."}, "structures": {"about": "r²SCAN's places in the smaller cell, in Å, of the atoms near the change, at the minimum and then at the saddle, where like atoms are paired by nearness. The saddle needn't lie beside the minimum, so the arrows needn't show a single hop, and an atom's periodic image may be nearer to the guest than the place that is shown. A star marks CCSD(T)'s region.", "unit_cell_ang": [[3.078, 0.0, 0.0], [-1.539, 2.665, 0.0], [0.0, 0.0, 10.077]], "supercell_ang": [[0.0, 0.0, 10.077], [0.0, 10.661, 0.0], [-9.233, -5.33, 0.0]], "atoms": ["Al* 0.00 0.00 0.00 → -0.40 -0.93 -0.44", "Si* -1.67 -0.97 -1.38 → -1.67 -0.85 -2.35", "C* -3.11 0.01 -1.90 → -3.16 0.06 -1.98", "C* -1.54 -0.89 0.63 → -1.54 -0.92 0.97", "C* -1.55 -2.70 -1.90 → -1.50 -2.64 -1.89", "C* 0.00 0.00 -1.89 → 0.04 0.04 -1.98", "C* 0.00 1.78 0.63 → -0.02 1.75 0.63", "C* 1.54 -0.89 0.63 → 1.45 -0.91 0.59", "C* -1.54 -0.89 -4.39 → -1.56 -0.88 -4.27", "Si* 0.00 -1.93 1.38 → -0.01 -1.90 1.56", "Si* 1.67 -0.97 -1.38 → 1.74 -0.92 -1.36", "Si* 1.67 0.97 1.38 → 1.53 0.90 1.27", "Si* 0.00 1.93 -1.38 → 0.00 1.84 -1.26", "Si* -1.68 0.96 1.38 → -1.56 0.90 1.35", "Si* -3.10 0.01 -3.80 → -3.26 0.11 -3.87", "Si* -1.54 -2.69 -3.80 → -1.52 -2.80 -3.83", "Si* 0.00 0.00 -3.82 → 0.11 0.06 -3.88", "Si* 0.00 -3.57 -1.26 → 0.04 -3.58 -1.24", "C 0.00 -3.60 0.63 → -0.01 -3.55 0.67", "Si -4.64 -0.89 -1.26 → -4.62 -0.89 -1.25", "Si -3.09 -3.57 -1.26 → -3.08 -3.53 -1.23", "C 1.55 -2.70 -1.90 → 1.57 -2.68 -1.89", "Si -3.09 1.78 -1.26 → -3.07 1.80 -1.25", "Si -3.11 -1.80 1.28 → -3.10 -1.79 1.32"]}, "run_times": ["r²SCAN single point, in the DFT code, 2 runs (97 atoms): 8 to 9 s each on 16 vCPUs (AMD EPYC).", "HSE06 single point, in the DFT code, 2 runs (97 atoms): 23 to 25 s each on 16 vCPUs (AMD EPYC).", "RPA+ single point on r²SCAN's orbitals, in the DFT code, 2 runs (97 atoms): 574 to 668 s each on 32 vCPUs (AMD EPYC).", "RPA+ single point on HSE06's orbitals, in the DFT code, 2 runs (97 atoms): 501 to 797 s each on 32 vCPUs (AMD EPYC).", "CCSD(T) within RPA+ single point on HSE06's orbitals, in the DFT code, 2 runs (97 atoms): 1,840 to 1,900 s each on 32 vCPUs (AMD EPYC)."]}